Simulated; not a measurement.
{"material": "amorphous WO₃", "defect": "electrons trapped by the film itself, singly and as a closed-shell pair", "method": "These results are calculated by density functional theory, in the hybrid HSE06 unless a key names another functional. The film is modelled by 6 periodic cells, with no surface, which were chosen from 7 for a low energy and a wide gap. First the learned potential PET-MAD-S 1.6 quenched them from the melt at about 70 K/ps, with springs to keep hot anions from pairing. r²SCAN then aged each by keeping whichever of over 100 local disturbances lowered it, and r²SCAN+rVV10 relaxed it to zero stress. Plain r²SCAN then relaxed its atoms once more. Each site is one cell, with the deepest trap that was found in it at each charge. A pair can lie elsewhere than a single carrier, or switch several bonds, so U needn't be one trap's. Our plane-wave PAW DFT code relaxed each charge at fixed volume and spin, first in r²SCAN (500 eV) from distorted starts and from the neighbouring charges' structures, and then in HSE06 (450 eV) from the best of those, at Γ. Spin–orbit coupling and zero-point motion are left out. Charged cells have Kumagai and Oba's correction, and vertical levels that of Gake et al., both in our own code, with the film's dielectric constants from perturbation theory in r²SCAN, at Γ in one to three of its cells.", "known_error": "In our tests, mostly on vacancies, H and main-group guests in oxides and nitrides, a site's thermodynamic level in HSE06 moved by 0.05 eV in VASP at the same structures (root mean square), by 0.2 in a cell four times as large, and by 0.2 with 60% more starts, which moved a mean of six sites by 0.1. Most hardly moved, and a few by 1 eV or more. Those starts moved HSE06's vertical levels by 0.4 eV, and formation energies in both HSE06 and r²SCAN by 0.2, apart from two sites in Si₃N₄. Where we compared them, HSE06's gaps of such cells lay from about 1.5 eV under measured ones (SiO₂ and AlN) to about 1 over (Nb₂O₅), so whether a level near an edge is in a real film's gap isn't settled.", "check_against_measurements": "In HSE06, eleven vertical levels in amorphous oxides were 0.9 eV from measured absorption, photoemission and detrapping energies (root mean square), which misses our bar of 0.6, though an absorption also has the attraction that these leave out. The error in a change was 1.2 eV, against 2.1 for predicting none. HSE06's thermodynamic levels in two silicate glasses failed against redox potentials in melts: under 80% of pairs were in order, and changes were worse than predicting none. A melt compensates each charge and these cells don't, and the errors follow the defect's charge, by about 1 eV for each unit.", "definitions": "A level is the Fermi level at which two relaxed charges are equal in energy, whatever barrier lies between them. A vertical level keeps the atoms of its first charge, and has no attraction between electron and hole. Each method's edges are its own highest filled and lowest empty levels of the same cell with nothing added. They can be tail states, and they and the film's own traps can lie on the miscoordinated atoms that a fast quench leaves. U is the level at which a charge gains an electron less that at which it loses one. A carrier counts as spread if under about half of it lies in a sphere of 15 atoms' volume. So small a cell can't hold a shallow, hydrogen-like state. A state with no unpaired electron is spin-restricted. Each method has its own state of each charge, which is the lowest that it found, except that one with a spread carrier has to be 0.7 eV lower to count. Charges that weren't tried can be lower, as the film itself can trap further carriers. A bond is any contact within 0.45 Å of the covalent radii's sum that no third atom bridges at over 80°. An atom's spin or share is that in its Voronoi cell.", "charges_tried": ["0", "−1", "−2"], "site": "2 of 6", "the_host_cells_atoms_by_number_of_bonds_in_r2scan": {"O": {"1": 19, "2": 58, "3": 4}, "W": {"5": 15, "6": 12}}, "structure_before_relaxing_made_from_the_r2scan_host": {"lattice_angstrom": [[9.794, -2.125, -1.981], [-2.135, 13.825, -0.435], [-2.049, -0.356, 15.87]], "positions_angstrom": {"O1": [0.78, 3.39, 9.56], "O2": [3.49, 8.09, 4.12], "O3": [7.04, 2.74, 9.49], "O4": [1.78, 6.83, 13.03], "O5": [-0.27, 7.88, 4.5], "O6": [2.2, 2.24, 11.39], "O7": [0.36, 8.74, 12.01], "O8": [5.17, 2.15, 13.73], "O9": [0.74, 8.05, 9.53], "O10": [2.7, 1.98, 8.86], "O11": [0.16, 4.12, 12.23], "O12": [7.6, 4.04, 3.63], "O13": [1.6, 5.73, 10.34], "O14": [3.06, 12.86, 13.17], "O15": [6.7, 0.85, 7.59], "O16": [-3.79, 3.27, 6.78], "O17": [1.76, 8.35, 6.34], "O18": [1.14, 0.55, 2.62], "O19": [4.11, 7.85, 7.88], "O20": [4.82, 11.45, 7.98], "O21": [-0.67, 11.83, 12.25], "O22": [6.52, 8.84, 3.23], "O23": [2.65, 3.65, 4.34], "O24": [5.3, 9.58, 9.91], "O25": [6.31, 9.47, 0.43], "O26": [5.66, 7.58, 5.26], "O27": [7.62, 1.53, 2.69], "O28": [-0.51, 7.17, 7.31], "O29": [4.57, 9.78, -1.5], "O30": [6.61, 11.49, 11.21], "O31": [6.63, 1.05, 11.46], "O32": [2.16, 10.66, 11.9], "O33": [4.09, 12.03, 10.43], "O34": [2.71, 9.66, 9.32], "O35": [6.29, 10.6, 5.08], "O36": [6.04, -1.4, 5.83], "O37": [7.24, 10.96, 8.69], "O38": [0.91, 2.49, 6.71], "O39": [-0.95, 12.37, 6.04], "O40": [4.49, 6.76, 13.22], "O41": [4.12, 0.53, 11.91], "O42": [4.49, 6.75, 10.45], "O43": [-1.43, 12.28, 0.73], "O44": [1.27, 5.13, 7.83], "O45": [3.73, 10.32, 1.22], "O46": [3.11, 4.63, 12.0], "O47": [-1.84, 11.45, 8.54], "O48": [4.05, 9.77, 6.14], "O49": [-1.33, 9.64, 6.51], "O50": [4.67, 7.76, 1.75], "O51": [3.35, -2.22, 14.69], "O52": [6.8, 6.34, 3.0], "O53": [5.23, 2.81, 2.49], "O54": [-1.17, 12.67, 15.07], "O55": [3.34, 6.13, 5.99], "O56": [4.64, 10.45, 12.72], "O57": [8.07, -0.23, 9.7], "O58": [1.12, 7.19, -2.17], "O59": [-1.34, 3.92, 7.62], "O60": [4.84, 0.87, 9.53], "O61": [8.77, 12.58, -2.27], "O62": [6.22, 11.8, -0.82], "O63": [7.95, -0.48, 4.18], "O64": [2.14, -0.45, 10.26], "O65": [5.45, 3.62, 5.12], "O66": [0.21, 10.73, 9.99], "O67": [8.89, 9.77, 1.45], "O68": [9.02, -2.04, 2.27], "O69": [4.41, 5.65, 3.75], "O70": [6.64, -0.77, 1.62], "O71": [-0.5, 9.56, 14.3], "O72": [-0.48, 2.97, 0.3], "O73": [-2.44, 10.33, 10.89], "O74": [-2.66, 11.1, 14.05], "O75": [-1.06, 5.86, 9.65], "O76": [9.3, 0.35, 1.03], "O77": [1.97, 3.11, 1.66], "O78": [3.4, 3.76, 6.96], "O79": [1.06, 7.68, 15.47], "O80": [2.87, 8.23, 11.2], "O81": [6.25, 12.9, 6.28], "W82": [-1.37, 7.89, 5.78], "W83": [4.08, 8.39, 9.59], "W84": [7.8, 10.71, 0.57], "W85": [3.86, 4.46, 5.2], "W86": [0.3, 6.44, 8.84], "W87": [5.02, 11.34, 6.17], "W88": [3.14, 0.95, 10.46], "W89": [7.45, 0.43, 5.83], "W90": [0.37, 7.89, 13.74], "W91": [-0.54, 11.38, 13.96], "W92": [6.66, 1.11, 9.43], "W93": [7.64, 9.24, 4.65], "W94": [8.11, -0.36, 2.34], "W95": [3.12, 11.07, 13.69], "W96": [0.65, 2.07, 1.54], "W97": [-1.53, 11.64, 10.33], "W98": [1.44, 4.02, 11.14], "W99": [1.84, 3.31, 7.85], "W100": [6.46, 2.58, 3.63], "W101": [1.38, 9.58, 10.7], "W102": [4.5, 9.05, 0.44], "W103": [3.37, 8.0, 5.96], "W104": [5.62, 11.82, 9.71], "W105": [3.34, 6.47, 12.02], "W106": [5.26, 7.28, 3.53], "W107": [-3.26, 12.57, 14.91], "W108": [5.8, 0.74, 13.03]}}, "gap_in_hse06_ev": 3.94, "gap_in_r2scan_ev": 2.89, "levels": [{"charges": "0/−1", "above_valence_edge_in_hse06_ev": 3.55, "below_conduction_edge_in_hse06_ev": 0.39, "above_valence_edge_in_r2scan_ev": 2.8}, {"charges": "−1/−2", "above_valence_edge_in_hse06_ev": 3.97, "below_conduction_edge_in_hse06_ev": -0.03, "above_valence_edge_in_r2scan_ev": 2.95, "notes_on_hse06": ["Here it lies above the conduction edge, so charge −2 is at best metastable."]}, {"charges": "0/−2", "above_valence_edge_in_hse06_ev": 3.76, "below_conduction_edge_in_hse06_ev": 0.18, "above_valence_edge_in_r2scan_ev": 2.87}], "vertical_levels": [{"from_charge": "−1", "to_charge": "0", "above_valence_edge_in_hse06_ev": 2.65, "below_conduction_edge_in_hse06_ev": 1.29}, {"from_charge": "−2", "to_charge": "−1", "above_valence_edge_in_hse06_ev": 3.58, "below_conduction_edge_in_hse06_ev": 0.35}], "u_by_charge_in_hse06_ev": {"−1": 0.42}, "states_in_hse06": [{"charge": "0", "unpaired_electrons": 0, "lowest_of_the_charges_tried_at_fermi_levels": "below 3.55 eV", "unpaired_electrons_tried_in_either_method": [0], "starts": {"HSE06": 1, "r²SCAN": 1}, "largest_force_ev_per_angstrom": 0.023, "relaxed_positions_of_atoms_that_moved_over_0.15_angstrom": {"O17": [1.76, 8.44, 6.21]}}, {"charge": "−1", "unpaired_electrons": 1, "carriers": "bound", "lowest_of_the_charges_tried_at_fermi_levels": "above 3.55 eV", "correction_included_in_hse06_ev": 0.02, "atoms_with_most_spin": [{"atom": "W92", "spin": 0.57, "bonds": "O at 1.67, O at 1.91, O at 1.96, O at 1.99, O at 2.01 Å"}], "other_minima": [{"uncorrected_energy_over_this_in_hse06_ev": 0.14, "unpaired_electrons": 1}, {"uncorrected_energy_over_this_in_hse06_ev": 0.37, "unpaired_electrons": 1}], "unpaired_electrons_tried_in_either_method": [1], "starts": {"HSE06": 6, "r²SCAN": 6}, "largest_force_ev_per_angstrom": 0.031, "relaxed_positions_of_atoms_that_moved_over_0.15_angstrom": {"O17": [1.8, 8.44, 6.2], "O59": [-1.5, 3.95, 7.61], "W89": [7.3, 0.47, 5.89]}}, {"charge": "−2", "unpaired_electrons": 0, "carriers": "bound", "correction_included_in_hse06_ev": 0.01, "trapped_pairs": [{"what": "a pair of electrons", "mainly_on": [{"atom": "W92", "share": 0.15, "bonds": "O at 1.67, O at 1.90, O at 1.90, O at 1.92, O at 2.02 Å"}, {"atom": "W104", "share": 0.15, "bonds": "O at 1.70, O at 1.86, O at 1.88, O at 1.93, O at 2.13, O at 2.24 Å"}, {"atom": "W107", "share": 0.11, "bonds": "O at 1.81, O at 1.89, O at 1.89, O at 1.92, O at 1.95, O at 2.10 Å"}]}], "unpaired_electrons_tried_in_either_method": [0], "starts": {"HSE06": 1, "r²SCAN": 11}, "largest_force_ev_per_angstrom": 0.041, "relaxed_positions_of_atoms_that_moved_over_0.15_angstrom": {"O3": [7.18, 2.64, 9.45], "O17": [1.8, 8.45, 6.2], "O18": [1.18, 0.69, 2.66], "O20": [4.93, 11.45, 7.88], "O33": [4.02, 12.07, 10.29], "O59": [-1.52, 3.98, 7.59], "O74": [-2.58, 11.1, 14.17], "W89": [7.3, 0.47, 5.85]}}]}